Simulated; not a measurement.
{"title": "Electromigration: the electrons' wind on Al as it jumps into a vacancy of CuAl", "method": "Plane-wave PAW DFT, at 570 eV with a Fermi–Dirac smearing of 0.1 eV and no spin–orbit coupling, in a cell of 100 sites at the cold lattice. r²SCAN relaxed this named jump's ends, from shaken starts, and its path, by a nudged elastic band of five images that also tried three routes to the side, and searched its start and top for lower electronic states. Other routes through the crystal weren't searched here. On a spline through that band, and with no further relaxation, 9 images gave self-consistent Hamiltonians on 4×4×4 k-points, which the program projected on s, p and d orbitals on 2×2×2. The highest energy is that of a parabola through the top three. The wind is from our own script, and not from that program. It sets each Hamiltonian into the infinite crystal, solves for the scattered waves at the Fermi level (broadened by 0.06 eV) to all orders, fills them as a current would with one relaxation time for all, and sums their work on the atom and its yielding neighbours. Between images it interpolates the Hamiltonians by a cubic, and takes more points of that wherever the force peaks. PBEsol, RPBE and LAK take the same path, scaled to each one's own volume of the crystal, and start from the same spin state. This is a jump in the bulk, whereas atoms in a thin line mostly move along its boundaries and faces. LAK's energies aren't given.", "our tests": "From cells of 64 sites to ones of 108 or 125, r²SCAN's K changed by 1 to 11% for the own atoms of Al, Cu and Mo, by 9 µΩ·cm (over half of a value near zero) for Rh's, and by 40% for Ni in NiAl. From about 100 sites to twice as many, it changed by 7% for that jump and by 4% for one of Al in CuAl2. Twice as many images changed it by 2% or less for Mn in Cu and Nb in Al3Nb, by 3 and 12 µΩ·cm (17% and nearly all, of values near zero) for Ir in IrAl and Rh in RhSi, and by 6 to 48% for Co in Cu, Rh, Ir, W and Co2Si, whose electronic state seems to switch on the way. A band of 11 images changed it by at most 5% in five crooked jumps, and twice the broadening raised Mo's by 11%. On unrelaxed jumps in PBEsol, a rough second route through the program's own linear response gave the force at the top within about 15% in Cu and Al and 35% in Mo. The single relaxation time is untested, and matters most where electrons and holes nearly cancel.", "lab check": "This method missed its lab check. Against 14 firmly measured effective charges times resistivities, nearly all in noble or simple metals, the main method had the wrong sign in 1 (sodium, whose cold cell distorted), and erred by a factor of 1.7 on average, with a wrong sign counted as tenfold. Against 14 less certain ones it had the wrong sign in 4, and the factor was 3.3. In transition metals its sign was wrong in 3 of 4. Most measurements include the direct force, and laboratories differ severalfold. We found none for Ru, Mo, Rh, Ir, W or a compound.", "host": {"formula": "CuAl", "structure": "space group C2/m", "space group": "C2/m (12)", "a, b and c in r²SCAN, Å": [11.977, 4.065, 6.856], "α, β and γ, degrees": [90.0, 124.9, 90.0]}, "jump": {"sites": "from the Al site 2d to the Al site 4i (number 2)", "length, Å": 2.88, "in units of a, b and c": [-0.12, 0.0, -0.5], "its path, in r²SCAN": "With its copies this jump leads only among a few sites, so it carries no matter by itself. The path bends 0.6 Å off the straight line."}, "result": {"about": "K is the current's work over the whole jump, divided by the jump's length, the charge e and the current density. It's negative where the atom is pushed along the electrons' flow, towards the anode, and K over the metal's resistivity is the wind's part of this jump's effective charge Z*. The field's direct force isn't in it. An element's measured Z* combines all the jumps that carry it through the crystal, and a solute's also has the flow of vacancies around it.", "the wind's coefficient K, in µΩ·cm, for a current along the jump": {"r²SCAN": -58, "PBEsol": -52, "RPBE": -59, "LAK": -67}, "K with the Fermi level 0.05 eV lower and higher, in r²SCAN": [-59, -58], "direction": "As calculated, with the current along the jump, the wind pushes it along the electrons' flow in each method, and their range is 25% of their mean.", "the size of its mean force at 10 MA/cm², in r²SCAN, eV/µm": 0.058, "the highest energy over the start, with no current, eV": {"r²SCAN": 0.14, "PBEsol": 0.08, "RPBE": 0.09}, "rates": {"about": "The common logarithm of (kT/h) exp(−E/kT), per second, for this jump once the vacancy is there, with the highest energy as E. The prefactor is assumed, so it may be a power of ten or two off. In our tests, larger cells changed such barriers by up to 7%, or by up to about 2.5 powers of ten at 105 °C.", "105 °C": {"r²SCAN": 11.0, "PBEsol": 11.8, "RPBE": 11.7}, "400 °C": {"r²SCAN": 12.1, "PBEsol": 12.5, "RPBE": 12.5}}, "the highest energy over the end, for the jump back, eV": {"r²SCAN": 0.78, "PBEsol": 0.77, "RPBE": 0.62}}, "along the path, in r²SCAN": {"the atom's progress along the jump at each image, Å": [0.17, 0.46, 0.78, 1.12, 1.47, 1.82, 2.14, 2.44, 2.74], "energy at each image, eV": [0.0, 0.06, 0.14, 0.09, -0.03, -0.12, -0.28, -0.51, -0.64], "K in each stretch between images, µΩ·cm": [13, -50, -113, -137, -113, -61, -24, -9], "its nearest atoms in r²SCAN, Å": {"at the start": ["1 Cu at 2.38", "1 Cu at 2.39", "1 Cu at 2.48", "1 Cu at 2.49", "2 Cu at 2.63", "2 Al at 2.79"], "at the top": ["2 Cu at 2.39", "1 Cu at 2.47", "1 Cu at 2.48", "2 Al at 2.68"]}, "the whole defect's resistivity, µΩ·cm per at.%": {"by our script, with Ziman's formula, along the jump": {"at the start": 8.63, "at the middle image": 11.2}, "at the start, as a mean over directions": {"by that formula": 9.99, "by the program's own solver, in r²SCAN": 9.62}}}, "series": ["The electrons' wind on the host atoms in conductors for wiring"], "structures, in r²SCAN": {"crystal": {"primitive vectors, Å": [[0.0, -4.0646, 0.0], [-5.9887, 2.0323, 0.0005], [-2.067, 2.0323, -5.6235]], "atoms, Å": ["Al -4.0278 0 -2.8115", "Al -2.0112 -2.0323 -3.0278", "Al -6.0445 2.0323 -2.5952", "Al -1.4504 -2.0323 -0.0246", "Al -6.6052 2.0323 -5.5984", "Cu 0 0 0", "Cu -5.9096 0 -4.2724", "Cu -2.146 0 -1.3506", "Cu -3.792 -2.0323 -1.2823", "Cu -4.2636 2.0323 -4.3407"], "supercell, in primitive vectors": [[-2, 0, 1], [3, 0, 1], [1, 2, 0]]}, "the jump's two sites, Å": [[-4.0278, 0.0, -2.8115], [-3.5174, -0.0, -5.6481]], "the atom and its nearest at the start, from its first site": ["Al 0.105 0.001 -0.152", "Cu -1.878 0.001 -1.476", "Cu 1.872 0 1.459", "Cu -0.238 2.017 -1.561", "Cu -0.238 -2.015 -1.566", "Cu 0.243 -2.025 1.513", "Cu 0.242 2.026 1.514", "Al 2.012 2.036 -0.249", "Al 2.011 -2.038 -0.251", "Al -2 -2.007 0.197", "Al -2.001 2.007 0.198", "Al -0.502 0.001 2.788", "Cu 1.956 2.017 -2.807", "Cu 1.956 -2.015 -2.808", "Al 3.97 0 0.225", "Al -0.004 4.053 -0.015", "Al -0.007 -4.053 -0.013", "Al -3.971 0.001 -0.225", "Cu -1.957 -2.028 2.802", "Cu -1.957 2.028 2.804", "Al 3.416 0 -2.78"], "the atom and its nearest at the top, from its first site": ["Al 0.535 -0.001 -0.746", "Cu -0.277 -2.095 -1.557", "Cu -0.276 2.095 -1.553", "Cu -1.824 0.001 -1.467", "Cu 1.806 0 1.383", "Al 2.053 -2.142 -0.211", "Al 2.054 2.14 -0.21", "Cu 0.245 -2.032 1.485", "Cu 0.244 2.034 1.486", "Cu 1.93 -1.974 -2.757", "Cu 1.93 1.975 -2.755", "Al -1.988 -1.972 0.205", "Al -1.989 1.973 0.208", "Al 3.427 0 -2.769", "Al 3.955 0 0.223", "Al -0.482 0.001 2.739", "Cu -0.207 -2 -4.129", "Cu -0.207 2.001 -4.128", "Cu -1.854 0 -4.1"]}, "run_times": ["r²SCAN relaxation of the perfect crystal (10 atoms): 43 s on 8 vCPUs (AMD EPYC).", "r²SCAN relaxations and nudged elastic band in the DFT code (99 atoms): 2,418 s on 16 vCPUs (AMD EPYC).", "r²SCAN single points along a jump, with their models in local orbitals, in the DFT code (99 atoms): 1,519 s on 32 vCPUs (AMD EPYC).", "PBEsol stresses of the perfect crystal, for its volume, in the DFT code (10 atoms): 108 s on 8 vCPUs (AMD EPYC).", "PBEsol single points along a jump, with their models in local orbitals, in the DFT code (100 atoms): 3,989 s on 32 vCPUs (Intel Xeon).", "RPBE stresses of the perfect crystal, for its volume, in the DFT code (10 atoms): 80 s on 8 vCPUs (AMD EPYC).", "RPBE single points along a jump, with their models in local orbitals, in the DFT code (99 atoms): 1,338 s on 32 vCPUs (Intel Xeon).", "LAK stresses of the perfect crystal, for its volume, in the DFT code (10 atoms): 170 s on 8 vCPUs (AMD EPYC).", "LAK single points along a jump, with their models in local orbitals, in the DFT code (99 atoms): 2,673 s on 32 vCPUs (Intel Xeon).", "r²SCAN residual resistivity in the DFT code (99 atoms): 265 s on 16 vCPUs (AMD EPYC)."]}